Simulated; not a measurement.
{"formula": "Pr4NdN5", "space_group": "I4", "property": "relaxed structure and formation energy", "method": {"name": "r²SCAN", "program": "our DFT code", "known_error": "On compounds of trivalent lanthanides with 4f in the core in our tests, it missed measured volumes by 1.5% and five formation enthalpies by 0.1 eV per atom on average. Its competing phases and elements may have used any of our builds. Put on one zero, their energies agreed within 0.13 meV per atom in nine of ten, but about one magnetic run in fifty ended in another state."}, "notes": ["A learned potential took the relaxation's first steps, and DFT finished it. No distortion of lower symmetry was looked for, except any that an order of spins or orbitals brings, so the crystal may be unstable against one.", "The hull is built from a list of measured and predicted phases of these elements, in the same method. Most of those were relaxed by a learned potential and then loosely by DFT, which in a few left the potential's cell as it was.", "A label such as N1 counts that element's sites, in the structure's order.", "Our list of phases has no other structure of this formula, so none was compared.", "Pr and Nd are calculated as trivalent, with their 4f electrons held in the core, so those moments and levels are left out. Their PAW files are pslibrary's, regenerated with an added f projector that was set by agreement with VASP.", "Holding 4f in the core leaves false steps in formation energy from one lanthanide to the next. The energy above the hull mostly cancels these steps. A frozen 4f shell overstates the lanthanides' contraction. In our r²SCAN tests against measured cells, insulators' volumes were typically 2% too large with Pr or Nd and 1 to 2% too small with Dy to Tm, against 0.5% too large with Y, La or Lu."], "caution": "Some of these results are doubtful; see the notes after them.", "structure": {"cell": {"a": 8.205, "c": 5.24}, "sites": [["Pr", "8c", 0.1002, 0.2997, 0], ["Nd", "2a", 0, 0, 0.499], ["N", "2a", 0, 0, 0.0236], ["N", "8c", 0.0994, 0.2983, 0.5198]], "relaxed_in": "r²SCAN", "before_relaxation": {"source": "a calculated one from the Alexandria database", "space_group": "I4", "cell": {"a": 8.209, "c": 5.254}, "sites": [["Pr", "8c", 0.1002, 0.2997, 0], ["Nd", "2a", 0, 0, 0.4991], ["N", "2a", 0, 0, 0.0255], ["N", "8c", 0.0995, 0.2985, 0.5219]]}}, "values": {"formation_energy_eV_per_atom": -1.519, "energy_above_hull_meV_per_atom": 0, "band_gap_eV": 0.18, "gap_is_direct": true, "least_direct_gap_eV": 0.18, "density_g_per_cm3": 7.32, "volume_Å3_per_atom": 17.64, "magnetic_order_without_4f_moments": "none", "dimensions_of_bonding": 3, "is_polar": true, "nearest_neighbours_Å": {"Nd–N": 2.49, "Pr–N": 2.52}, "neighbours": {"Pr": "6 N at 2.52 to 2.72 Å, 9 Pr (2 at 3.67, 3 at 3.68 and 4 at 3.69 Å) and 3 Nd (1 at 3.67, 1 at 3.68 and 1 at 3.69 Å) [PrN₆ octahedron]", "Nd": "6 N (1 at 2.49, 4 at 2.58 and 1 at 2.75 Å) and 12 Pr (4 at 3.67, 4 at 3.68 and 4 at 3.69 Å) [NdN₆ octahedron, uneven bonds]", "N1": "2 Nd at 2.49 and 2.75 Å and 4 Pr at 2.60 Å", "N2": "5 Pr at 2.52 to 2.72 Å and 1 Nd at 2.58 Å"}, "lowest_mixture_of_other_formulas": [{"formula": "PrN", "space_group": "Fm-3m", "share_of_atoms": 0.76, "formation_energy_eV_per_atom": -1.501, "structure_is_from": "the Materials Project"}, {"formula": "PrNd5N6", "space_group": "C2/m", "share_of_atoms": 0.24, "formation_energy_eV_per_atom": -1.575, "structure_is_from": "Alexandria"}], "energy_above_that_mixture_meV_per_atom": 0}, "notes_on_the_results": {"notes": ["With a gap as narrow as this crystal's, r²SCAN can put the wrong valley lowest, as it does in Ge.", "Through its 6 N, Pr shares edges with 9 Pr and 3 Nd, and corners with 5 Pr (Pr–N–Pr 175 to 179°) and 1 Nd. Through its 6 N, Nd shares edges with 12 Pr, and corners with 4 Pr and 2 Nd (Nd–N–Nd 180°).", "The formation energy is relative to double hcp Pr, double hcp Nd and N₂ molecules.", "No moments survive from a start with parallel spins.", "The band gap is direct, at the zone-boundary point k = (1, 0, 0). Here k is in the reciprocal axes of the conventional cell.", "In r²SCAN, a gap as narrow as this crystal's is often half the real one, or less."]}, "run_times": {"relaxation_and_ground_state": ["The learned potential PET-OMat, first guess at the structure, which DFT may not use (10 atoms): 9 s on 4 vCPUs (AMD EPYC).", "Our DFT code, r²SCAN single point, 4 runs (10 atoms): from 9 s (81 k-points, light settings) to 17 s (256 k-points) on 4 vCPUs (Intel Xeon), summing to 52 s.", "Our DFT code, r²SCAN relaxation, 2 runs (10 atoms, 256 k-points): 9 s (2 steps) and 17 s (7 steps) on 16 vCPUs (Intel Xeon).", "Our DFT code, r²SCAN relaxation (10 atoms, 96 k-points, 5 steps): 19 s on 4 vCPUs (Intel Xeon).", "Our DFT code, r²SCAN single point with band energies (10 atoms, 160 k-points, bands at 107 k-points): 8 s on 16 vCPUs (Intel Xeon).", "Our DFT code, r²SCAN single point with band energies, 3 runs (10 atoms, 160 k-points): from 15 s (bands at 16 k-points) to 21 s (bands at 29 k-points) on 4 vCPUs (Intel Xeon), summing to 53 s.", "Together these used 18 vCPU-minutes."]}}